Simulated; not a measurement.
{"step": "Cu(CF3C(O)CC(CF3)O)(hfac)* → Cu(hfac)* + CF3C(O)CC(CF3)O*", "abbreviations": {"hfac": "hexafluoroacetylacetonate, C5HO2F6"}, "face": "θ-CuAl₂(101)", "about": "Part of a network of reactions for the thermal atomic layer deposition of CuAl2 on itself. The slab was cut from the crystal at rev-vdW-DF2's lattice (a = 6.044, c = 4.870 Å), and is 6.3 Å thick, with its lowest 42% of atoms held and Al and Cu outermost. In rev-vdW-DF2 its surface energy is 20% above that of the lowest face that was tried, (001), at chemical potentials midway between those of the film's equilibria with its two neighbouring solids. In rev-vdW-DF2's tests of this slab with Cl, CO and an adatom, a finer k-mesh than the energies' moved an energy of adsorption by up to 0.03 eV (2.5%), a wider cell (where the site was the same) by 0.01 eV (1.1%), and more held layers by 0.11 eV (10.4%), where the percentages are of those energies' mean size. By rev-vdW-DF2's static energies this ending would take up more Al even at the film's Al-poor limit, so a lone fragment here binds to a face that would probably be partly covered. The film is taken to be this form of the crystal, though it may grow in another, or be amorphous.", "method": "Plane-wave PAW DFT in our DFT code. rev-vdW-DF2 made the structures and vibrations, from starts that learned potentials proposed, and r²SCAN+rVV10, optB88-vdW and RPBE are single points on those structures. optB88-vdW is close kin to rev-vdW-DF2, so their agreement shows little, and RPBE has no dispersion, so it binds large fragments too weakly. A star marks what is adsorbed. Each fragment is alone in its cell on a clean face, where a film that grows is crowded and rough. Energies are electronic, with no zero-point energy unless they say so. The slab is Al64Cu32, with its lowest 40 atoms held, in a cell of 1.88 nm² by 25 Å, with a dipole correction. Its k-mesh is 2×2 shifted for structures and 2×2 shifted for energies, which are extrapolated from a Gaussian smearing of 0.2 eV. Each energy had a search for lower electronic states. rev-vdW-DF2's also tested for a magnet, and the other methods have spin only where it found one. Wavenumbers are with the slab held still, so by the reduced mass the stretch of a bond to one of its atoms is too low, by up to about half where that atom is much the lighter. Reactants and products are each at their lowest found, and apart, from runs that aren't among those timed here. Atoms count as bonded within 1.22 times the sum of their covalent radii plus 0.1 Å, and hollows of different stacking aren't told apart.", "search": "The learned potential PET-MAD began 32 scans, and refined the lowest, which it also tried at 24 other places. Another learned potential climbed from 32 copies of the lowest tops. DFT tried 3 of the lowest paths, and a lower one may exist. Moves between sites and conformers are taken to be faster than the step. One calculator jumped between all these structures, which is the likely cause of any warning on its trajectory's energy.", "known_errors": ["Against 15 barriers of small molecules on Ru, Rh, Ir and NiAl, derived from measurements (three are those of functionals that match molecular beams, one of them RPBE), the mean absolute error was 0.41 eV (46% of the mean size) in rev-vdW-DF2, 0.50 (55%) in r²SCAN+rVV10, 0.35 (39%) in optB88-vdW and 0.16 (18%) in RPBE. On average rev-vdW-DF2 put the 7 from the gas 0.56 eV (77%) too low, the 5 splittings on the surface 0.29 eV (31%) too low and the 3 recombinations 0.28 eV (22%) too high. In rev-vdW-DF2, 29 differences between them of over 0.2 eV (0.87 on average) were 58% off, and 86% had the right sign. So rev-vdW-DF2 missed our pass mark (0.2 eV and 25%, with differences under 50% off and 85% right in sign). RPBE met it. Trends between faces are barely tested. No measured case had a halogen, a precursor or a large ligand, or was on Mo or a silicide.", "In all 26 whole reactions that were checked against tabulated enthalpies (of metal halides, carbonyls and RuO₄), all four methods put the way from the gaseous precursor to the film too far uphill, by a mean 1.6 to 1.9 eV a molecule (47% to 57% of the mean size). Their spread doesn't show this error, and how it's shared among the steps is unknown.", "A random 162 steps were searched again on PET-MAD alone, about three times as hard and from another seed. In rev-vdW-DF2 its top was over 0.1 eV lower (about 14% of a typical barrier) in 24, and that much higher in 11. Only 10 of the lower ones were converged saddles that lead to the products, and those were at most 0.5 eV lower.", "As a test of the program alone, VASP made r²SCAN+rVV10 single points on the same structures for 1099 steps of smaller fragments without spin. Its barriers differed from our DFT code's by a mean 0.004 eV (0.6% of their mean size), and by at most 0.03."], "outcome": "The top is a saddle that was converged on DFT's forces, with a negative curvature along its mode. DFT relaxations from its two sides gave the structures before and after it. Those could stop at 0.05 eV/Å, so either may be a shelf and no true minimum.", "top_above_the_reactants_eV": {"rev-vdW-DF2": 0.29, "r²SCAN+rVV10": 0.32, "optB88-vdW": 0.3, "RPBE": 0.37, "range": "0.08 eV, 25% of their mean size (0.03 eV without RPBE)"}, "reaction_energy_eV": {"rev-vdW-DF2": -1.72, "r²SCAN+rVV10": -2.1, "optB88-vdW": -1.64, "RPBE": -0.55, "range": "1.55 eV, 103% of their mean size (0.46 eV without RPBE)", "signs": "agree"}, "rates": {"about": "By transition-state theory, at kT/h over the highest in free energy of the top and the two sides, with no tunnelling, diffusion or count of equivalent paths. Where two fragments meet, a constant is per site, and is to be multiplied by both coverages. The adsorbate's atoms vibrate harmonically on a rigid slab, with imaginary modes and those under 50 cm⁻¹ raised to that, which understates the entropy of what is loosely bound.", "°C": [200, 300, 400], "forward": {"rev-vdW-DF2_zero_point_change_to_the_top_eV": -0.02, "rev-vdW-DF2_prefactor_over_the_top_at_300_°C_per_s": "3.2e+12", "log10_rate_constant_per_s": {"rev-vdW-DF2": [9.6, 10.1, 10.5], "r²SCAN+rVV10": [9.3, 9.9, 10.3], "optB88-vdW": [9.5, 10.1, 10.5], "RPBE": [8.8, 9.5, 9.9], "range": [0.8, 0.6, 0.6], "range_without_RPBE": [0.3, 0.2, 0.2]}}, "backward": {"rev-vdW-DF2_zero_point_change_to_the_top_eV": 0.02, "rev-vdW-DF2_prefactor_over_the_top_at_300_°C_per_s": "1.2e+14", "log10_rate_constant_per_s": {"rev-vdW-DF2": [-7.6, -3.8, -1.1], "r²SCAN+rVV10": [-11.9, -7.3, -4.1], "optB88-vdW": [-6.8, -3.1, -0.5], "RPBE": [4.1, 5.9, 7.1], "range": [16.0, 13.2, 11.2], "range_without_RPBE": [5.1, 4.2, 3.6]}}}, "in_rev-vdW-DF2": {"apart": {"Cu(CF3C(O)CC(CF3)O)(hfac)*": "Cu to 2 Al and 1 Cu; O to 1 Al (×3); C to 1 Al", "Cu(hfac)*": "Cu to 5 Al and 1 Cu; O to 1 Al (×2); C to 1 Cu", "CF3C(O)CC(CF3)O*": "O to 2 Al; C to 2 Al; C to 1 Al and 1 Cu; C to 1 Cu; O to 1 Al"}, "along_the_path": {"before": {"eV_against_the_top_on_the_structures_mesh": -0.28, "parting_Cu1–O20_Å": 1.95, "bonded": "Cu to 2 Al and 1 Cu; O to 1 Al (×3); C to 1 Al"}, "top": {"eV_against_the_top_on_the_structures_mesh": 0.0, "parting_Cu1–O20_Å": 2.31, "bonded": "Cu to 4 Al and 1 Cu; O to 1 Al (×3); C to 1 Al"}, "after": {"eV_against_the_top_on_the_structures_mesh": -0.69, "parting_Cu1–O20_Å": 3.6, "bonded": "Cu to 5 Al and 2 Cu; O to 1 Al (×4); C to 1 Al and 1 Cu"}}, "at_the_top": {"bonds_to_the_slab_Å": {"Cu1–Cu(s)": [2.34], "Cu1–Al(s)": [2.41, 2.75, 2.98, 2.99], "O2–Al(s)": [1.84], "O7–Al(s)": [1.84], "O16–Al(s)": [1.83], "C18–Al(s)": [2.01]}, "own_bonds_Å": {"Cu1–O2": 2.15, "O2–C3": 1.32, "C3–C4": 1.39, "C4–C6": 1.39, "Cu1–O7": 2.08, "C6–O7": 1.34, "C6–C8": 1.51, "C8–F9": 1.34, "C8–F10": 1.37, "C8–F11": 1.36, "C3–C12": 1.51, "C12–F13": 1.36, "C12–F14": 1.37, "C12–F15": 1.35, "O16–C17": 1.31, "C17–C18": 1.38, "C18–C19": 1.43, "C19–O20": 1.26, "C19–C21": 1.55, "C21–F22": 1.36, "C21–F23": 1.35, "C21–F24": 1.35, "C17–C25": 1.54, "C25–F26": 1.35, "C25–F27": 1.35, "C25–F28": 1.36}, "bader_charge_e": -3.19, "bader_charges_e": {"Cu1": 0.12, "O2": -1.33, "C3": 0.65, "C4": 0.03, "C6": 0.6, "O7": -1.33, "C8": 1.73, "F9": -0.63, "F10": -0.64, "F11": -0.61, "C12": 1.74, "F13": -0.62, "F14": -0.63, "F15": -0.63, "O16": -1.34, "C17": 0.71, "C18": -0.61, "C19": 0.87, "O20": -1.14, "C21": 1.75, "F22": -0.63, "F23": -0.62, "F24": -0.63, "C25": 1.76, "F26": -0.63, "F27": -0.61, "F28": -0.63}, "work_function_eV": {"clean": 4.58, "with_it": 5.16}, "d_band_centre_of_the_bonded_atoms_when_clean_eV": -3.3, "moment_of_the_cell_μB": 0.66, "largest_move_of_a_slab_atom_Å": 0.49, "wavenumbers_cm-1": "15i 24 25 29 32 33 36 49 50 59 63 65 71 79 91 97 113 128 137 140 150 157 191 194 219 242 246 264 268 273 279 303 323 355 363 381 391 445 451 452 466 495 496 496 503 555 557 577 587 614 631 646 656 684 691 706 723 763 789 838 845 889 1008 1025 1042 1050 1065 1077 1089 1111 1120 1128 1142 1157 1203 1237 1252 1285 1315 1393 1464 1503 1516 3136", "structure_Å": "Cu1 0.00 0.00 1.00; O2 0.59 1.85 1.93; C3 0.09 2.21 3.11; C4 -1.14 1.76 3.60; H5 -1.40 2.06 4.61; C6 -2.05 0.96 2.93; O7 -1.90 0.49 1.68; C8 -3.32 0.49 3.59; F9 -3.53 1.05 4.79; F10 -4.41 0.79 2.80; F11 -3.33 -0.86 3.74; C12 0.97 3.14 3.90; F13 2.23 2.66 4.01; F14 1.07 4.35 3.28; F15 0.49 3.36 5.15; O16 4.25 -4.57 1.53; C17 3.24 -4.12 2.22; C18 2.35 -3.16 1.80; C19 1.37 -2.42 2.52; O20 0.27 -2.04 2.03; C21 1.72 -1.74 3.88; F22 1.74 -0.39 3.67; F23 0.78 -1.99 4.81; F24 2.92 -2.09 4.37; C25 3.07 -4.93 3.52; F26 1.92 -4.64 4.17; F27 4.10 -4.73 4.36; F28 3.03 -6.26 3.23; Al(s) 0.05 0.98 -1.81; Al(s) -0.35 -1.76 -0.61; Cu(s) 1.84 -0.19 -0.44; Al(s) 1.47 2.23 0.36; Al(s) -2.76 0.69 0.06; Al(s) 4.69 -4.80 -0.23; Al(s) 2.41 -2.53 -0.12"}}, "doubts": ["Some of these results are doubtful; see the notes after them."], "notes_on_the_results": {"doubts": ["Cu(CF3C(O)CC(CF3)O)(hfac)* moves an atom of the slab by 0.88 Å, so it doesn't simply lie on the face as that was cut."]}, "run_times": ["a search for a fragment's poses with the learned potential PET-MAD (124 atoms): 2,160 s on 16 vCPUs (AMD EPYC).", "a search for a step's saddles with the learned potential PET-MAD (124 atoms): 788 s on 16 vCPUs (Intel Xeon).", "rev-vdW-DF2 search for a saddle and its ends in our DFT code, with the learned potential PET-MAD choosing the steps, 2 runs (124 atoms): 2,032 to 4,009 s each on 16 vCPUs (AMD EPYC).", "rev-vdW-DF2 relaxation of a slab in our DFT code (96 atoms): 142 s on 16 vCPUs (Intel Xeon).", "rev-vdW-DF2 single point on a slab in our DFT code, with a search for lower electronic states, 3 runs (96 to 124 atoms): 40 to 1,030 s each on 16 vCPUs (Intel Xeon).", "r²SCAN+rVV10 single point on a slab in our DFT code, with a search for lower electronic states, 2 runs (96 to 124 atoms): 136 to 497 s each on 16 vCPUs (Intel Xeon).", "optB88-vdW single point on a slab in our DFT code, with a search for lower electronic states, 2 runs (96 to 124 atoms): 31 to 313 s each on 16 vCPUs (AMD EPYC).", "RPBE single point on a slab in our DFT code, with a search for lower electronic states, 2 runs (96 to 124 atoms): 27 to 169 s each on 16 vCPUs (AMD EPYC).", "searches for saddles and their ends with a learned potential, and not DFT (124 atoms): 48 s on one shared H100.", "rev-vdW-DF2 force constants of an adsorbate by finite differences in our DFT code, 5 runs (124 atoms): 1,705 to 3,802 s each on 16 vCPUs (AMD EPYC, Intel Xeon)."]}